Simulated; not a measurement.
{"formula": "Ca2MnO4", "space_group": "I4_1/acd", "property": "surface energy and band edges", "of": {"face": "(1 1 0)", "termination": "O, with Ca4Mn2O6 at 0.33 Å beneath it as cut"}, "method": {"name": "r²SCAN+U (U = 1.7 eV on Mn) on a slab, with HSE06 for the band edges that are marked so", "program": "dft", "known_error": "Magnets with a gap are untested, and on ten faces of other crystals ionisation energies were on average 0.8 eV too low in r²SCAN and 0.4 eV off in HSE06, and up to 1.7 and 1.1 too low. No slab in those tests had a U."}, "notes": ["The slab was started in the crystal's magnetic order, and no other was tried at the face.", "The band edges are the crystal's own, and leave out the face's states in the gap.", "The moments are sizes, for each element's outermost atoms, however deep those lie. Each is within a sphere whose radius is about 0.4 of its atom's shortest bond, so a change in that bond at the face changes the value by that alone.", "The cut breaks 22.7 Ca–O (2.34 to 2.59 Å) and 4.5 Mn–O (1.86 Å) bonds per nm², for the two new faces together.", "With a U, the d or f electrons at a face may have several states, and no other was sought.", "The slab is bare and stoichiometric. A learned potential (PET-OMat) chose its cut and starting positions, from which r²SCAN+U relaxed it, with its middle held. A reconstruction may have been missed.", "The remaining notes are on the crystal's structure and ground state.", "In our tests on oxides, the gap in r²SCAN with a U missed measured ones by 0.5 eV on average, and was about as often too wide as too narrow.", "r²SCAN+U can choose the wrong magnetic order, or give one to a crystal that really has none."], "structure": {"origin_choice": 2, "cell": {"a": 5.169, "c": 24.134}, "sites": [["Ca", "16d", 0, 0.25, 0.0507], ["Mn", "8a", 0, 0.25, 0.375], ["O", "16d", 0, 0.25, 0.2945], ["O", "16f", 0.2053, 0.4553, 0.125]], "relaxed_in": "r²SCAN+U (U = 1.7 eV on Mn)", "starting_structure": "a calculated one from the Materials Project", "slab": {"atoms": 140, "thickness_A": 18.3, "surface_cell": {"a": 7.31, "b": 12.61, "gamma": 106.9}}}, "values": {"surface_energy_J_per_m2": 1.3, "ionisation_energy_eV": 5.37, "electron_affinity_eV": 3.75, "ionisation_energy_hse06_eV": 6.07, "electron_affinity_hse06_eV": 3.35, "gap_at_face_eV": 0.94, "filled_surface_states_above_valence_top_eV": 0.68, "tensile_surface_stress_averaged_over_directions_N_per_m": 1.7, "outer_atoms_move_out_from_slab_middle_A": {"O": 0.03}, "moment_within_spheres_of_topmost_atoms_μB": {"Mn": 2.45}, "their_moment_within_spheres_in_the_crystal_μB": {"Mn": 2.5}}, "ground_state": {"method": "r²SCAN+U", "program": "dft", "energy_above_hull_meV_per_atom": 0, "magnetic_order": "antiferromagnetic"}, "run_times": {"this_property": ["The learned potential PET-OMat, first guess at the structure, which DFT may not use (28 atoms): 16 s on 4 vCPUs (AMD EPYC).", "The learned potential PET-OMat, screening and relaxations of candidate slabs, 4 runs: from 56 s (at most 96 atoms, 1 face) to 4.0 min (at most 200 atoms, 7 faces) on 16 vCPUs, summing to 10 min.", "r²SCAN+U relaxation in a fixed cell, 6 runs (spin-polarised, cell with vacuum): from 14 s (28 atoms, 16 k-points, 4 steps) to 6.4 min (112 atoms, 8 k-points, 6 steps) on 16 vCPUs, summing to 18 min.", "r²SCAN+U single point, 8 runs (spin-polarised, cell with vacuum): from 20 s (28 atoms, 16 k-points) to 3.3 min (112 atoms, 8 k-points) on 16 vCPUs, summing to 12 min.", "r²SCAN+U single point, 4 runs (28 atoms, spin-polarised): from 14 s (9 k-points, cell with vacuum) to 27 s (40 k-points) on 4 vCPUs (AMD EPYC), summing to 92 s.", "r²SCAN+U single point with band energies, 3 runs (spin-polarised, cell with vacuum): from 2.7 min (56 atoms, 16 k-points, bands at 38 k-points) to 12 min (112 atoms, 8 k-points, bands at 22 k-points) on 16 vCPUs, summing to 19 min.", "r²SCAN+U single point with band energies (28 atoms, 25 k-points, bands at 1 k-point, spin-polarised): 11 s on 4 vCPUs (AMD EPYC).", "HSE06 single point with band energies (28 atoms, 25 k-points, bands at 1 k-point, spin-polarised): 29 s on 16 vCPUs (Intel Xeon).", "HSE06 single point, 3 runs (spin-polarised, cell with vacuum): from 2.0 min (28 atoms, 9 k-points) to 6.1 min (84 atoms, 3 k-points) on 16 vCPUs (Intel Xeon), summing to 13 min.", "Together these used 19 vCPU-hours.", "These runs were for 3 cuts of its faces together."]}}